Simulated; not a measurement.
{"formula": "GaP3O9", "space_group": "Cc", "property": "piezoelectric response", "method": {"name": "r²SCAN, from the Berry phases and stresses of strained cells, the Born charges and the vibrations at Γ, at 0 K", "program": "dft", "known_error": "In our tests of r²SCAN on three crystals like wurtzite, d₃₃ was 2 to 20% from the measured one, and a soft crystal's coefficients, or those whose electrons' and atoms' parts largely cancel, can be much further off."}, "notes": ["The coefficients are the independent ones of one domain, in Voigt's notation, with x along a and y in the plane of a and b. e is for a held strain, and d for a free crystal. Both change sign in the inverted crystal.", "The remaining notes are on the crystal's structure and ground state.", "A crystal with this formula and space group has been made, but this one began from another, predicted structure, and needn't have the same arrangement of atoms.", "The gap in r²SCAN is typically 20 to 30% too narrow, by our tests."], "caution": "The crystal's structure or ground state is in some doubt; see the notes after the results.", "values": {"largest_longitudinal_e_C_per_m2": 0.19, "largest_longitudinal_d_pC_per_N": 1.9, "largest_shear_d_pC_per_N": 2.3, "size_of_hydrostatic_d_pC_per_N": 1.7, "largest_longitudinal_g_mV_m_per_N": 36.6, "largest_thickness_coupling_k2_percent": 0.7, "largest_shear_thickness_coupling_k2_percent": 0.4, "largest_clamped_film_e31f_C_per_m2": 0.13, "largest_harvesting_figure_GPa": 0.33, "e_C_per_m2": {"e11": 0.08, "e12": 0.13, "e13": 0.09, "e15": 0.03, "e24": -0.07, "e26": 0.03, "e31": 0.02, "e32": -0.06, "e33": 0.1, "e35": 0.08}, "d_pC_per_N": {"d11": 0.3, "d12": 0.6, "d13": 0.6, "d15": 0.7, "d24": -1.5, "d26": 0.4, "d31": 0.4, "d32": -0.8, "d33": 1.2, "d35": 1.6}, "elastic_constants_GPa": {"C11": 147, "C12": 48.0, "C13": 23.9, "C22": 158, "C23": 42.2, "C33": 112, "C44": 47.9, "C55": 56.3, "C66": 68.3, "C15": -15.5, "C25": -5.7, "C35": -5.7, "C46": -0.2}}, "structure": {"cell": {"a": 13.005, "b": 6.403, "c": 9.331, "beta": 126.53}, "sites": [["Ga", "4a", 0, 0.239, 0], ["P", "4a", 0.1354, 0.1022, 0.8214], ["P", "4a", 0.2432, 0.4513, 0.7362], ["P", "4a", 0.3628, 0.0859, 0.676], ["O", "4a", 0.026, 0.1154, 0.8327], ["O", "4a", 0.1186, 0.0378, 0.1819], ["O", "4a", 0.1524, 0.4046, 0.0892], ["O", "4a", 0.1656, 0.3294, 0.7906], ["O", "4a", 0.2653, 0.0525, 0.0084], ["O", "4a", 0.2783, 0.2832, 0.6465], ["O", "4a", 0.3589, 0.4596, 0.4028], ["O", "4a", 0.3988, 0.0277, 0.3392], ["O", "4a", 0.4684, 0.1514, 0.6659]], "relaxed_in": "r²SCAN", "starting_structure": "a calculated one from the Alexandria database"}, "ground_state": {"method": "r²SCAN", "program": "dft", "energy_above_hull_meV_per_atom": 8, "magnetic_order": "none"}, "notes_on_the_results": {"notes": ["The longitudinal e is largest in size along (x, y, z) = (0.56, 0.00, 0.83), at +0.19 C/m². Of that, −0.11 comes from the electrons with the atoms held, and +0.30 from the atoms' shifts.", "A plate's most nearly longitudinal thickness vibration has a coupling k² of up to 0.7%, with the plate's normal along (x, y, z) = (0.54, 0.00, 0.84). Along it, the static permittivity with the cell held is 5.8, and the stiffness against stretching is 110 GPa. A shear thickness vibration's k² is up to 0.4%, with the normal along (x, y, z) = (0.34, 0.45, 0.82). Its motion is along (x, y, z) = (−0.30, 0.81, −0.50), with an e of 0.10 C/m² in size and a stiffness at zero field of 46.6 GPa. The static permittivity along that normal is 5.8.", "In a film that its substrate holds in the plane, the transverse coefficient e₃₁,f, which is the charge on its faces for a stretch in the plane, is up to 0.13 C/m² in size, with the film's normal along (x, y, z) = (0.44, 0.78, 0.45). With that normal, e₃₁,f is +0.13 C/m² for a stretch along (x, y, z) = (0.24, −0.59, 0.77), against −0.01 for one across that. Of the +0.13, −0.14 comes from the electrons with the atoms held, and +0.27 from the atoms' shifts. The harvesting figure e₃₁,f²/ε is up to 0.33 GPa, with the normal along (x, y, z) = (0.45, 0.77, 0.45), where the film's relative permittivity is 6.0.", "In size, the largest longitudinal d is 1.9 pC/N, along (x, y, z) = (0.50, 0.00, 0.87). The largest voltage coefficient g of a plate with electrodes on its faces, which is d over the free crystal's permittivity, both along its normal, is 36.6 mV m/N, along (x, y, z) = (0.49, 0.00, 0.87). The largest shear coefficient of any cut is 2.3 pC/N in size, with the field along (x, y, z) = (0.11, 0.49, 0.86), and the shear in a plane that contains the field. The hydrostatic coefficient, which is the polarisation that an equal pressure on all sides gives, is 1.7 pC/N in size.", "The remaining notes are on the crystal's structure and ground state.", "The crystal lies 8 meV per atom above another structure of this formula, one from the Materials Project in space group Cc too but with its atoms arranged differently."]}, "run_times": {"this_property": ["r²SCAN DFPT Γ-point phonons, permittivity and Born charges with their ground state (26 atoms, 36 k-points, further k-points of its own for the field's response): 2.0 min on 16 vCPUs (Intel Xeon).", "r²SCAN single point with Berry-phase polarisation, 5 runs (26 atoms, 4×4×4 k-mesh): 37 to 53 s each on 4 vCPUs (Intel Xeon), summing to 4.0 min.", "r²SCAN single point with Berry-phase polarisation, 4 runs (26 atoms, 4×4×4 k-mesh): 22 to 33 s each on 16 vCPUs (Intel Xeon), summing to 1.8 min.", "Together these used 76 vCPU-minutes."]}}